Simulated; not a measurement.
{"formula": "Sr6Te5", "space_group": "C2/m", "property": "band gap", "method": {"name": "HSE06, without phonons or spin–orbit coupling, but for the values that name the coupling", "program": "dft", "known_error": "In our tests on 27 semiconductors to which it gave under 1 eV, HSE06 missed the measured gap by 0.2 eV on average."}, "notes": ["HSE06's band edges were sought on its k-mesh, at points where the ground state's bands lie at or near their edges, and where its own levels pointed to a narrower gap. So a place that symmetry doesn't fix is usually taken from those bands, and is only rough.", "The change that spin–orbit coupling makes to the gap is from HSE06 made self-consistent with it.", "Coordinates of k are in the reciprocal axes of the conventional cell."], "values": {"band_gap_eV": 0.6, "gap_type": "indirect", "valence_top_at": "near k = (0.35, 0.17, 0.27)", "conduction_bottom_at": "zone-boundary point k = (0, 1, 0)", "least_direct_gap_eV": 0.68, "least_direct_gap_at": "zone-boundary point k = (0, 1, 0)", "band_gap_with_spin_orbit_eV": 0.6, "least_direct_gap_with_spin_orbit_eV": 0.67}, "structure": {"cell": {"a": 8.105, "b": 14.033, "c": 8.106, "beta": 109.52}, "sites": [["Sr", "4i", 0.2561, 0, 0.7475], ["Sr", "8j", 0.2448, 0.337, 0.7457], ["Te", "2a", 0, 0, 0], ["Te", "4g", 0, 0.3309, 0], ["Te", "4h", 0, 0.1663, 0.5]], "relaxed_in": "r²SCAN+rVV10", "starting_structure": "a calculated one from the Alexandria database"}, "ground_state": {"method": "r²SCAN+rVV10", "program": "dft", "energy_above_hull_meV_per_atom": 55, "band_gap_eV": 0.36, "band_gap_with_spin_orbit_eV": 0.36, "magnetic_order": "none"}, "notes_on_the_results": {"notes": ["The coupling changes the ground state's gap by at most a third, and on average narrows its direct gaps by under a third of the least one, so the bands are taken not to be inverted by it."]}, "run_times": {"this_property": ["HSE06 single point with band energies (11 atoms, 36 k-points, bands at 5 k-points): 18 s on 32 vCPUs (AMD EPYC).", "HSE06 single point with band energies, 2 runs (11 atoms): 9 s (8 k-points, bands at 5 k-points) and 24 s (3×3×3 k-mesh, bands at 7 k-points) on 16 vCPUs (AMD EPYC).", "HSE06+SOC single point with band energies (11 atoms, 3×3×3 k-mesh, bands at 3 k-points): 81 s on 32 vCPUs (AMD EPYC).", "Together these used 62 vCPU-minutes."]}}